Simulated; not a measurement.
{"formula": "CaPdIn2", "space_group": "Cmcm", "property": "orbital make-up of the electronic states", "method": {"name": "r²SCAN, with Löwdin's projections of the states", "program": "our DFT code", "known_error": "In our tests on 61 crystals, our DFT code and VASP agreed within 0.05 eV on a centre and 1 point on a share nine times in ten, but another choice of orbitals often changes a share by 10 to 60% of itself, and typically moves a centre by 0.1 eV, or by 0.3 for an early metal's d and 0.7 for a metal's p."}, "notes": ["Our DFT code projects the states on free atoms' orbitals, made orthogonal by Löwdin's method, and our own script averages over energy, so counts and shares are approximate.", "A shell's centre is the mean energy of the middle 80% of its filled states, over all its element's atoms, and its marks are the means around their 10% and 90% points. Its count includes its share of the bonds, so a formally empty shell has one too.", "Energies are from the Fermi level, and states are counted down to −12 eV, or −17 for In 5s and In 5p. A shell may have gaps between its marks, so its centre is a mean and needn't be a level. Weight in a distant band can pull a mark far out, and the centre too.", "Densities of states are of both spins, and are converged to about 5%, except beside narrow peaks and in dips. Those at the Fermi level are averaged over about 0.1 eV, so beside a steep edge they take in its tail.", "The rest of the states lies in shells that aren't named, such as most elements' outer s, or in no orbital, as between the atoms. Most metals' empty p shells aren't projected on, so their neighbours' counts and shares take in part of that weight.", "The empty d shell of Ca is projected on for the shares, and not for the counts.", "The d shell of Ca is wide enough to take in part of the neighbours' states, so its weight at the Fermi level can be too high.", "These states are calculated without spin–orbit coupling, which would split In 5p."], "values": {"filled_shells": {"Pd 4d": {"electrons_per_atom": 9.4, "centre_eV": -3.25, "lower_mark_eV": -4.3, "upper_mark_eV": -2.2}, "In 5s": {"electrons_per_atom": 1.2, "centre_eV": -5.74, "lower_mark_eV": -8.0, "upper_mark_eV": -1.6}, "In 5p": {"electrons_per_atom": 2.4, "centre_eV": -2.64, "lower_mark_eV": -6.3, "upper_mark_eV": -0.5}}, "states_at_the_fermi_level_per_eV_per_atom": 0.39, "mean_states_per_eV_per_atom_in_ranges_from_the_fermi_level": {"−1.5 to 0 eV": 0.44, "−0.3 to 0 eV": 0.39, "0 to 0.3 eV": 0.38, "0 to 1.5 eV": 0.33}, "shares_at_the_fermi_level_percent": {"In 5p": 56, "Ca 3d": 18, "Pd 4d": 10, "In 5s": 8, "the rest": 9}, "states_at_the_fermi_level_per_eV_per_atom_of_its_element": {"Ca 3d": 0.28, "Pd 4d": 0.15, "In 5s": 0.059, "In 5p": 0.44}}, "structure": {"cell": {"a": 4.471, "b": 10.431, "c": 7.8}, "sites": [["Ca", "4c", 0, 0.0658, 0.25], ["Pd", "4c", 0, 0.7836, 0.25], ["In", "8f", 0, 0.3547, 0.0531]], "relaxed_in": "r²SCAN", "starting_structure": "a calculated one from the Materials Project"}, "ground_state": {"method": "r²SCAN", "program": "our DFT code", "energy_above_hull_meV_per_atom": 0, "magnetic_order": "none"}, "notes_on_the_results": {"notes": ["Within 1.5 eV of the Fermi level the density of states, per eV and atom and averaged over about 0.1 eV, is highest (0.52) at −1.00 eV. Within 1.5 eV of the Fermi level it is lowest (0.29) at +1.05 eV."]}, "run_times": {"this_property": ["Our DFT code, r²SCAN single point with density of states, 2 runs (8 atoms, 405 k-points, 2,304-point k-mesh for the density of states): 26 s each on 16 vCPUs.", "Of these, the runs added for the analysis of the shells used 6.9 vCPU-minutes.", "Of these, the runs added for the analysis of the Fermi level used 6.9 vCPU-minutes."]}}